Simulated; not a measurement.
{"formula": "YZn3", "space_group": "Cmcm", "property": "electric field gradients and quadrupole couplings", "method": {"name": "r²SCAN", "program": "dft", "known_error": "In our tests on 74 crystals, 83 quadrupole couplings of various elements lay typically 10% from the measured ones, and within 25% four times in five, though small ones can be far off."}, "notes": ["The gradients are for atoms at rest. Vzz is the tensor's principal value of largest size. A coupling is the size of eQVzz/h, for the isotope's tabulated quadrupole moment Q (Stone, IAEA, INDC(NDS)-0833, 2021). A site's number counts its element's sites in the structure's order."], "caution": "Some of these results are doubtful; see the notes after them.", "structure": {"cell": {"a": 6.488, "b": 10.496, "c": 4.318}, "sites": [["Y", "4c", 0, 0.152, 0.25], ["Zn", "4c", 0, 0.6536, 0.25], ["Zn", "8g", 0.2041, 0.4206, 0.25]], "relaxed_in": "r²SCAN", "starting_structure": "a calculated one from the Open Quantum Materials Database"}, "values": {"sites": {"Y": {"Vzz_1e21_V_per_m2": -2.45, "asymmetry": 0.32}, "Zn1": {"Vzz_1e21_V_per_m2": 4.07, "asymmetry": 0.2, "Vzz_axis": "along b", "isotope": "67Zn", "quadrupole_coupling_size_MHz": 12.0, "highest_NQR_line_MHz": 3.57}, "Zn2": {"Vzz_1e21_V_per_m2": -3.77, "asymmetry": 0.99, "isotope": "67Zn", "quadrupole_coupling_size_MHz": 11.1, "highest_NQR_line_MHz": 2.94}}}, "ground_state": {"method": "r²SCAN", "program": "dft", "energy_above_hull_meV_per_atom": 54, "magnetic_order": "none"}, "notes_on_the_results": {"notes": ["At Y, a coarser mesh of k-points may change the gradient by up to a quarter, or by 0.04 × 10²¹ V/m² where it is small.", "Where the asymmetry is near 1, Vzz's sign and axis say little.", "The remaining notes are on the crystal's structure and ground state.", "The crystal lies 54 meV per atom above another structure of this formula, a measured one (COD 2106397) in space group Pnma."]}, "run_times": {"this_property": ["r²SCAN single point with electric field gradients, 2 runs (8 atoms): 15 s (1,200 k-points) and 38 s (2,800 k-points) on 16 vCPUs (Intel Xeon)."]}}